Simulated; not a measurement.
{"property": "how strain changes a point defect's energies", "host": "zinc-blende ZnTe", "formula": "ZnTe", "defect": "N on a site of Te paired with a vacancy of Te", "symbol": "N_Te–v_Te", "method": "Plane-wave PAW DFT, in a supercell of 256 sites with one k-point away from Γ, Gaussian smearing of 0.01 eV and no symmetry, at 0 K and without vibrations, dispersion or spin–orbit coupling. Each charge starts from its own lowest site, structure and spin, which a search of many sites, rebonded shapes and random moves had found in r²SCAN and HSE06, without strain and with an older build. Other low shapes or spins were tried again here, and any that came lower was taken. HSE06 relaxed the atoms to 0.005 eV/Å without strain, and to 0.01 at each strain of the series. DD-r²SCAN and r²SCAN each moved the atoms again, without strain. Each method has its own lattice and elastic constants, and its cutoff's middle is 510 eV in HSE06, 570 eV in DD-r²SCAN and 570 eV in r²SCAN. DD-r²SCAN is a dielectric-dependent global hybrid on r²SCAN, whose 12.7% of exact exchange is the inverse of r²SCAN's optical permittivity. G₀W₀ gives only the slope of the host's gap, on r²SCAN's orbitals and lattice and among 6×6×6 k-points. Each relaxed cell was searched for lower electronic states. A strained one starts from the unstrained structure and magnetic order, so another form may come lower under strain. Dipoles come from the stress less the perfect supercell's, averaged over the defect's own symmetry. Charged formation energies have Kumagai and Oba's correction, with r²SCAN's static permittivity and its slope in the strain. Their dipoles take the band edge's own slope, in place of the program's estimated offset.", "known_error": "Against measurements, and as a share of their mean size, HSE06 missed the volumes of 12 dopants in Si, Ge, GaAs and diamond by 20% on average, the pressure shifts of 16 levels in Si, Ge, GaAs and InP by 19%, and the traceless dipoles of 6 defects in Si and diamond by 26%, with every clear sign right. Most of those levels' shifts are largely the band's own. No other host was checked, and so no oxide or nitride.", "definitions": "Strain and stress are positive in tension. The conventional cell's a lies along x and its b in the plane of x and y, and tensors are listed as xx, yy, zz, yz, xz and xy. The elastic dipole is minus the formation energy's slope in the strain, with the atoms' chemical potentials fixed. The relaxation volume is that energy's slope in the pressure, where 1 Å³ is 6.24 meV/GPa. It's the crystal's change of volume at a fixed number of sites. An atom's listed neighbours are only its nearest, and may leave out bonds that are over about a tenth longer. So these volumes and the series leave out the new site that a vacancy's atom may take elsewhere, which its formation volume and enthalpy would include. A charged defect's values depend on where its electrons go, and have the Fermi level tied to the valence band's top unless they name the conduction band. Where a strain splits either edge, dipoles and slopes take its mean, while the series takes the highest valence state and the lowest conduction one. Under biaxial strain the crystal is a film on the named plane with a free face, and under uniaxial stress a bar along the named direction with free sides, both by linear elasticity. Slopes are for the printed orientation under each equivalent plane or direction. The series takes at each sign the one that lowers the energy most, as if the defect could turn.", "notes": ["By the search it can also take the charge -1, at which it wasn't strained."], "host_crystal": {"space_group": "F-43m", "a_b_c_Å": {"HSE06": [6.146, 6.146, 6.146], "DD-r²SCAN": [6.111, 6.111, 6.111], "r²SCAN": [6.114, 6.114, 6.114]}, "volume_per_atom_Å3": {"HSE06": 29.02, "DD-r²SCAN": 28.53, "r²SCAN": 28.57}, "bulk_modulus_GPa": {"HSE06": 48, "DD-r²SCAN": 51, "r²SCAN": 50}, "elastic_constants_in_HSE06_GPa": {"C11": 69, "C12": 37, "C44": 32}, "band_gap_eV": {"HSE06": 2.16, "DD-r²SCAN": 2.5, "r²SCAN": 1.8}, "gap_under_pressure_meV_per_GPa": {"HSE06": 109.3, "DD-r²SCAN": 105.5, "r²SCAN": 100.9, "G₀W₀": 112.7}, "dipole_to_add_per_unit_charge_for_the_conduction_band_in_HSE06_eV": [5.2, 5.2, 5.2, 0.0, 0.0, 0.0]}, "states": [{"charge": 1, "net_spin_μB": 0, "structure_in_HSE06": {"point_group_within_0.04_Å": "m", "in_words": "One N has 4 Zn at 1.93 to 2.02 Å, and lies 0.17 Å from a site of Te, which in the perfect crystal has 4 neighbours at a mean 2.66 Å. A site of Te, which in the perfect crystal has 4 neighbours at a mean 2.66 Å, is empty, with 3 Zn at 3.29 to 3.31 Å and 1 Zn at 3.51 Å from its middle. The host's other largest moves are Zn by 1.01 Å, Zn by 0.72 Å, Zn by 0.72 Å and Zn by 0.65 Å.", "nearest_atoms_Å": ["N -1.59 -0.03 1.59", "Zn -0.66 -1.44 0.66", "Zn -2.74 1.09 0.41", "Zn -0.41 1.09 2.74", "Zn -2.78 -1.14 2.78", "Zn 3.46 1.94 0.32", "Zn -0.32 1.94 -3.46", "Zn 3.51 -1.87 -3.51"]}, "Bader_charges_and_volumes_in_HSE06": "N -1.48 e and 17.4 Å³; the perfect host's Te -0.64 e and 41.0 Å³; the perfect host's Zn +0.64 e and 17.0 Å³", "elastic_dipole_eV": {"HSE06": [-5.9, -8.3, -5.9, -0.4, -2.0, 0.4], "DD-r²SCAN": [-6.2, -8.9, -6.2, -0.4, -2.1, 0.4], "r²SCAN": [-6.1, -8.6, -6.1, -0.4, -2.1, 0.4]}, "relaxation_volume_Å3": {"HSE06": -22.7, "DD-r²SCAN": -22.4, "r²SCAN": -22.3}, "relaxation_volume_with_the_Fermi_level_at_the_conduction_band_Å3": {"HSE06": -5.1, "DD-r²SCAN": -5.5, "r²SCAN": -6.1}, "slopes_of_the_formation_energy": {"meV_per_%_of_biaxial_strain": {"(0 0 1), (1 0 0)": {"HSE06": 79, "DD-r²SCAN": 83, "r²SCAN": 81}, "(0 1 0)": {"HSE06": 30, "DD-r²SCAN": 28, "r²SCAN": 28}}, "meV_per_%_of_strain_under_uniaxial_stress": {"[1 1 0], [0 1 -1], [1 0 1]": {"HSE06": 35, "DD-r²SCAN": 37, "r²SCAN": 36}, "[1 -1 0], [0 1 1]": {"HSE06": 43, "DD-r²SCAN": 45, "r²SCAN": 44}, "[1 0 -1]": {"HSE06": -6, "DD-r²SCAN": -7, "r²SCAN": -7}}}}], "agreement_of_the_methods": "Each of the defect's volumes and slopes has 3 methods. Of the 6 that aren't close to zero, they agree on every sign, and their range is a median 5% of the largest size.", "series_in_HSE06": {"hydrostatic_pressure": {"volume_change_%": [-1.5, 0.0, 1.5], "pressure_GPa": [0.74, 0.0, -0.69], "band_gap_eV": [2.236, 2.157, 2.08], "charge_+1": {"change_in_formation_energy_meV": [-107, 0, 94], "the_same_at_the_conduction_band_meV": [-28, 0, 17], "mean_distance_from_N_to_its_4_nearest_Zn_Å": [1.974, 1.981, 1.987], "mean_distance_from_an_empty_site_of_Te_to_its_neighbours_Å": [3.313, 3.347, 3.381]}}, "biaxial_strain_on_(0 0 1)_unless_another_is_named": {"strain_%": [-2.0, -1.0, 0.0, 1.0, 2.0], "stress_GPa": [-1.42, -0.68, 0.0, 0.64, 1.24], "volume_change_per_unit_strain": 0.93, "band_gap_eV": [2.188, 2.176, 2.157, 2.056, 1.958], "rise_of_the_valence_top_beyond_its_mean_slope_meV": [60, 28, 0, 51, 98], "what_spin–orbit_coupling_would_add_to_that_rise_meV": [3, 1, 0, -24, -44], "charge_+1": {"plane": ["(0 0 1)", "(0 0 1)", null, "(0 1 0)", "(0 1 0)"], "change_in_formation_energy_meV": [-137, -60, 0, 74, 129], "the_same_at_the_conduction_band_meV": [-106, -41, 0, -28, -70], "mean_distance_from_N_to_its_4_nearest_Zn_Å": [1.971, 1.976, 1.981, 1.984, 1.987], "mean_distance_from_an_empty_site_of_Te_to_its_neighbours_Å": [3.308, 3.327, 3.347, 3.37, 3.393]}}, "uniaxial_stress_along_[1 1 0]_unless_another_is_named": {"strain_%": [-1.0, 0.0, 1.0], "stress_GPa": [-0.67, 0.0, 0.64], "volume_change_per_unit_strain": 0.46, "band_gap_eV": [2.131, 2.157, 2.107], "rise_of_the_valence_top_beyond_its_mean_slope_meV": [48, 0, 25], "what_spin–orbit_coupling_would_add_to_that_rise_meV": [-22, 0, -3], "charge_+1": {"direction": ["[1 -1 0]", null, "[1 0 -1]"], "change_in_formation_energy_meV": [1, 0, 15], "the_same_at_the_conduction_band_meV": [-25, 0, -35], "mean_distance_from_N_to_its_4_nearest_Zn_Å": [1.978, 1.981, 1.981], "mean_distance_from_an_empty_site_of_Te_to_its_neighbours_Å": [3.337, 3.347, 3.361]}}}, "run_times": ["r²SCAN relaxation and search for lower states of the perfect supercell, in the DFT code (256 atoms): 479 s on 32 vCPUs (AMD EPYC).", "r²SCAN relaxation, in the DFT code, 3 runs (255 atoms): 329 to 673 s each on 32 vCPUs (AMD EPYC 9755).", "HSE06 relaxation and search for lower states of the perfect supercell, in the DFT code (256 atoms): 156 s on one H200.", "HSE06 relaxation and search for lower states, in the DFT code (255 atoms): 187 s on one H100.", "HSE06 relaxations and searches for lower states under strain of the perfect supercell, in the DFT code, 5 runs (256 atoms): 285 to 548 s each on one H200.", "HSE06 relaxations and searches for lower states under strain, in the DFT code (255 atoms): 1,340 s on one H100.", "DD-r²SCAN relaxation and search for lower states of the perfect supercell, in the DFT code (256 atoms): 215 s on one H200.", "DD-r²SCAN relaxation and search for lower states, in the DFT code (255 atoms): 236 s on one H100.", "r²SCAN relaxation and search for lower states, in the DFT code (255 atoms): 909 s on 32 vCPUs (AMD EPYC 9755)."]}